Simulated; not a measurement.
{"material": "amorphous Si₈₆Mg₁₄ oxide", "family": "silicate glasses and oxynitrides", "design": {"base": "Si", "second": "Mg", "second_percent": 14, "third": null, "third_percent": 0, "fourth": null, "fourth_percent": 0, "nitrogen": 0}, "nominal_atomic_percent": {"Mg": 4.9, "O": 65.03, "Si": 30.07}, "method": "One cell of this glass, which learned potentials quenched from the melt and DFT then relaxed. One cell's values scatter about the glass's. Springs kept the hot anions from pairing. So fast a quench leaves more disorder than a real glass has, and the composition may really crystallise or unmix. VASP then calculated the cells in r²SCAN+rVV10 at one k-point, without spin. A cell counts as relaxed if no force is over 0.15 eV/Å. A learned potential proposes how the ions follow a strain or a field, and directions in which it slides are pinned. That can leave one cell's modulus a fifth too high. The moduli are Voigt's averages, an upper bound. Neighbours are counted within 1.32 times the cation's usual distance to its three nearest anions, and their means are over the cations. The mean bond length averages each kind of bond's median. The formation energy is from the elements' crystals and molecules, whose runs had their own cutoff and k-meshes, with no correction. The electrons' responses are plain r²SCAN's. The spectrum is of independent electrons on a finer mesh, with the empty bands raised by HSE06's shift. Tauc's line is fitted where α is 30,000 to 200,000 per cm, and no gap is given where it ends well below the cells' lowest transitions. The index is at 633 nm, from ε∞ in a finite field, with that spectrum's dispersion.", "check_against_measurements": {"summary": "Against measurements on dense films and bulk glasses of oxides and oxynitrides, this method's mean error, and its root-mean-square error in a change, were: density 1% low and 5% (45 cases); Young's modulus 18% low and 21% (29 cases); index 1% high and 3% (34 cases); dielectric constant κ 3% low and 37% (76 cases); Tauc gap 13% low and 23% (31 cases, and 1 with no value). Over amorphous materials of all sorts, they were 1% high and 2% for 50 bond lengths, and 1% high and 13% for 53 coordination numbers. No formation energy or thermal conductivity was compared.", "properties": {"density": {"bar": "met", "least_change_taken_as_resolved": "12%"}, "Young's modulus": {"bar": "missed, with an error in a change of 21% (23% among films), against a bar of 11% and 64% for predicting no change", "least_change_taken_as_resolved": "26%"}, "refractive index": {"bar": "missed, with an error in a change of 4.1% among films, against a bar of 3.5% and 19% for predicting no change", "least_change_taken_as_resolved": "7%"}, "dielectric constant κ": {"bar": "missed, with an error in a change of 37% (45% among films), against a bar of 15% and 90% for predicting no change", "least_change_taken_as_resolved": "57%"}, "Tauc gap": {"bar": "missed, with an error in a change of 23%, against a bar of 9% and 39% for predicting no change", "least_change_taken_as_resolved": "26%"}, "mean bond length": {"bar": "missed, with an error in a change of 2.7% among films, against a bar of 2% and 22% for predicting no change", "least_change_taken_as_resolved": "4%"}, "mean coordination number": {"bar": "missed, with an error in a change of 13% (15% among films), against a bar of 10% and 69% for predicting no change", "least_change_taken_as_resolved": "17%"}}}, "atoms_in_the_cell": {"Mg": 5, "O": 65, "Si": 30}, "density_g_per_cm3": 2.37, "youngs_modulus_gpa": 76.695, "mean_coordination": 4.057, "mean_bond_length_angstrom": 1.679, "formation_energy_ev_per_atom": -2.951, "static_dielectric_constant": 4.533, "refractive_index": 1.5, "tauc_gap_ev": 7.13, "bulk_modulus_gpa": 50.688, "shear_modulus_gpa": 30.731, "electronic_dielectric_constant": 2.224, "hse06_gap_between_levels_at_gamma_ev": 6.114, "failures": [], "structure_from_the_learned_potential": {"cubic_cell_side_angstrom": 11.218, "positions_angstrom": {"Mg": [[2.615, 4.084, 7.834], [0.572, 6.008, 5.903], [5.509, 8.491, 8.742], [3.75, 2.675, 9.979], [0.494, 2.477, 6.239]], "O": [[10.796, 5.018, 3.027], [10.641, 7.036, 7.275], [3.566, 7.511, 4.728], [8.332, 8.363, 6.382], [0.97, 7.026, 4.44], [7.963, 0.955, 8.224], [8.976, 0.845, 3.35], [9.625, 5.463, 0.67], [6.668, 0.754, 10.52], [1.451, 0.743, 5.483], [0.399, 6.964, 1.433], [8.338, 3.434, 3.29], [6.438, 4.811, 2.137], [5.824, 2.695, 3.642], [0.022, 3.946, 10.657], [2.511, 7.891, 11.196], [7.34, 9.199, 2.339], [6.365, 5.51, 8.944], [9.951, 9.35, 2.632], [4.058, 1.066, 4.825], [3.509, 0.063, 7.182], [11.09, 6.307, 9.813], [8.002, 6.133, 6.945], [5.788, 0.18, 2.966], [10.702, 2.635, 4.169], [10.207, 2.469, 1.671], [5.354, 9.125, 3.982], [4.047, 4.399, 9.171], [8.184, 10.04, 9.604], [8.94, 4.806, 9.443], [3.982, 0.88, 9.705], [0.406, 1.461, 10.873], [1.91, 2.844, 9.133], [1.617, 9.496, 4.833], [8.959, 1.988, 10.711], [7.005, 2.382, 1.306], [2.36, 8.316, 2.573], [6.817, 3.334, 10.067], [10.214, 2.362, 7.405], [10.001, 11.202, 0.9], [4.088, 7.019, 9.273], [0.861, 4.249, 5.306], [7.728, 3.414, 7.58], [8.402, 1.411, 5.787], [3.757, 1.851, 2.32], [3.652, 9.472, 9.181], [0.556, 11.137, 3.041], [1.56, 7.975, 8.749], [5.785, 10.571, 8.485], [4.934, 6.865, 2.561], [2.647, 2.59, 6.587], [8.875, 8.397, 0.36], [8.901, 7.69, 9.024], [0.759, 9.542, 0.915], [5.776, 7.835, 7.048], [6.546, 8.101, 10.265], [7.615, 10.375, 4.666], [5.032, 5.694, 0.094], [9.098, 7.023, 2.589], [1.654, 3.379, 2.876], [3.829, 4.508, 2.046], [2.452, 3.025, 0.359], [10.336, 10.793, 5.226], [6.355, 6.858, 4.773], [1.432, 5.604, 7.659]], "Si": [[1.5, 8.139, 1.23], [7.482, 4.315, 8.906], [7.163, 11.191, 9.181], [10.316, 6.14, 1.971], [3.003, 1.129, 6.055], [8.662, 2.078, 7.27], [6.553, 10.055, 3.477], [6.883, 3.35, 2.608], [1.151, 2.837, 10.501], [0.594, 6.713, 8.453], [9.505, 2.339, 3.113], [0.461, 3.922, 3.801], [2.926, 3.185, 1.933], [8.058, 8.517, 10.172], [10.19, 1.483, 0.386], [7.364, 2.125, 10.98], [8.743, 8.491, 1.969], [4.851, 1.407, 3.459], [9.017, 7.338, 7.465], [2.896, 8.1, 9.649], [10.17, 5.119, 10.423], [8.85, 0.184, 4.842], [4.158, 10.979, 8.649], [2.114, 8.059, 4.17], [4.925, 5.638, 9.699], [6.987, 7.304, 6.223], [5.056, 5.518, 1.694], [5.046, 7.544, 4.044], [0.658, 10.778, 4.638], [10.956, 10.345, 1.87]]}}, "structure_relaxed_by_dft": {"cubic_cell_side_angstrom": 11.197, "positions_angstrom": {"Mg": [[2.635, 4.098, 7.778], [0.537, 5.981, 5.905], [5.498, 8.492, 8.723], [3.748, 2.697, 9.941], [0.519, 2.467, 6.258]], "O": [[10.787, 4.984, 3.036], [10.615, 7.042, 7.27], [3.545, 7.481, 4.737], [8.29, 8.367, 6.384], [0.943, 6.997, 4.437], [7.957, 0.96, 8.217], [8.952, 0.844, 3.341], [9.603, 5.431, 0.685], [6.666, 0.738, 10.517], [1.448, 0.734, 5.487], [0.404, 6.932, 1.434], [8.338, 3.436, 3.298], [6.424, 4.817, 2.151], [5.816, 2.692, 3.65], [0.027, 3.94, 10.624], [2.508, 7.869, 11.178], [7.323, 9.158, 2.345], [6.369, 5.521, 8.933], [9.932, 9.328, 2.641], [4.043, 1.037, 4.774], [3.525, 0.054, 7.151], [11.057, 6.312, 9.804], [7.999, 6.114, 6.903], [5.79, 0.18, 2.927], [10.699, 2.611, 4.176], [10.206, 2.463, 1.67], [5.318, 9.12, 3.975], [4.047, 4.415, 9.132], [8.195, 10.021, 9.593], [8.926, 4.784, 9.426], [3.991, 0.901, 9.673], [0.403, 1.453, 10.823], [1.916, 2.852, 9.08], [1.599, 9.467, 4.838], [8.941, 2.0, 10.689], [6.987, 2.391, 1.314], [2.349, 8.297, 2.58], [6.783, 3.324, 10.051], [10.197, 2.385, 7.395], [9.971, 11.184, 0.899], [4.085, 7.027, 9.256], [0.891, 4.228, 5.317], [7.693, 3.41, 7.565], [8.382, 1.416, 5.779], [3.78, 1.849, 2.265], [3.648, 9.472, 9.167], [0.552, 11.121, 3.039], [1.556, 7.982, 8.73], [5.79, 10.549, 8.468], [4.901, 6.868, 2.549], [2.687, 2.585, 6.554], [8.866, 8.361, 0.37], [8.852, 7.653, 9.013], [0.748, 9.517, 0.912], [5.743, 7.782, 7.043], [6.519, 8.114, 10.262], [7.583, 10.357, 4.662], [5.035, 5.692, 0.09], [9.086, 6.992, 2.611], [1.671, 3.341, 2.884], [3.814, 4.507, 2.024], [2.439, 3.021, 0.34], [10.306, 10.769, 5.221], [6.34, 6.854, 4.749], [1.42, 5.602, 7.654]], "Si": [[1.494, 8.118, 1.232], [7.462, 4.308, 8.897], [7.166, 11.167, 9.172], [10.303, 6.11, 1.985], [3.011, 1.116, 6.023], [8.645, 2.086, 7.258], [6.531, 10.033, 3.464], [6.879, 3.356, 2.62], [1.151, 2.829, 10.449], [0.587, 6.717, 8.447], [9.502, 2.334, 3.113], [0.483, 3.897, 3.81], [2.922, 3.177, 1.909], [8.043, 8.499, 10.168], [10.175, 1.483, 0.378], [7.346, 2.121, 10.97], [8.729, 8.455, 1.981], [4.85, 1.401, 3.422], [8.988, 7.331, 7.45], [2.893, 8.101, 9.634], [10.149, 5.111, 10.411], [8.821, 0.184, 4.833], [4.164, 10.969, 8.626], [2.094, 8.03, 4.175], [4.922, 5.65, 9.676], [6.965, 7.282, 6.206], [5.044, 5.519, 1.689], [5.018, 7.537, 4.035], [0.648, 10.754, 4.636], [10.928, 10.326, 1.869]]}}, "run_times": ["melt and quench on the learned potential PET-MAD-S 1.6, 6 runs (100 atoms): 2,757 to 3,868 s each on 4 vCPUs (Intel Xeon).", "r²SCAN+rVV10 relaxation in VASP, 6 runs (100 atoms): 273 to 364 s each on 16 vCPUs (AMD EPYC, Intel Xeon).", "r²SCAN response to a field in VASP, 4 runs (100 atoms): 958 to 1,609 s each on 16 vCPUs (AMD EPYC, Intel Xeon).", "r²SCAN response to a field in VASP (again, by damped steps, as the Born charges had missed their sum rule), 3 runs (100 atoms): 1,329 to 2,135 s each on 16 vCPUs (AMD EPYC).", "r²SCAN+rVV10 force constants in VASP, 4 runs (100 atoms): 451 to 747 s each on 16 vCPUs (AMD EPYC, Intel Xeon).", "r²SCAN+rVV10 elastic constants in VASP, 6 runs (100 atoms): 650 to 953 s each on 16 vCPUs (AMD EPYC, Intel Xeon).", "HSE06 levels in VASP, 4 runs (100 atoms): 122 to 197 s each on 16 vCPUs (AMD EPYC, Intel Xeon).", "r²SCAN optical spectrum in VASP, 4 runs (100 atoms): 423 to 802 s each on 16 vCPUs (AMD EPYC, Intel Xeon)."]}